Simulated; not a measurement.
{"series": "Selective deposition: each precursor, with no inhibitor, on two surfaces. The first is bare Ru(0001), and the second is hydroxylated monoclinic HfO₂(-111), with 2.3 terminal OH and 2.3 bridging OH per nm²", "what_changes": "the precursor", "about": "These values are gathered from the members' own records, and the series may have further members that aren't given here. A pair of members is compared in the methods that have both. The methods disagree on it if two put it in opposite orders, each by more than any stated margin, and it's otherwise too close to tell if one is within that margin. Signs are counted likewise. A percentage is null where the mean size is within the margin. Agreement between methods doesn't show that they're right.", "quantities": [{"quantity": "log₁₀ of the precursor's uptake on the first surface over that on the second, at 250 °C", "methods_and_checks": ["Plane-wave PAW DFT, on periodic slabs. Learned potentials quenched any glass and proposed the poses and paths, and r²SCAN+rVV10 refined the lowest, so it gives the structures, bond lengths and charges. The other functionals' energies are single points on those structures, with hybrids only where the slab has a gap. A lower pose or path may exist, and only a few sorts of first reaction were searched. Rates are by transition-state theory, with the precursor at 10 Pa, and some vibrations only estimated. They can't exceed the collisions, so methods that reach that limit agree whatever their barriers. The precursor's uptake is how often an empty site gains it for at least a second. Where the bound molecule stays that long, every collision is assumed to count, less any that a calculated saddle before that state turns back. Otherwise it's the collisions times the chance of its likeliest reaction that leaves its central atom there. It has a range where a product can fall back or carry that atom off, or where the whole molecule, if it ignored its neighbours, would fill most sites but leaves within a second, as the further step that uses that state up takes a second or no time. Where r²SCAN+rVV10 has a by-product leave within that second, its calculated exit is the further step, and gives no range. A method that gives a member such a range has no value for it, so the tallies leave it out, and can overstate the agreement. An H that splits off on a metal is assumed not to return. rev-vdW-DF2 and optB88-vdW are close kin, so their agreement shows little. A star marks what is bound to the surface, and ·H a molecule or ligand that has taken up a hydrogen. This method's transition states missed our check against measurements: r²SCAN+rVV10 put 18 of 19, mostly of small molecules on silicon and metals, lower against the gas than experiments do, and was off by 0.38 eV on average (76% of their mean size, or 3.7 decades in a rate at 250 °C), and rev-vdW-DF2 by 0.30 eV (59%). A second check judged r²SCAN+rVV10's mean errors by pass marks that we fixed beforehand. Its measurements are mostly of small molecules, and its desorptions mostly of weakly bound ones, near 200 K. The 55 free-energy barriers to desorption from metals were 22% off, mostly too high, which passes, but is no better than guessing one value for all (rev-vdW-DF2 was 30% off, mostly too low, and misses). Without Au and Ag r²SCAN+rVV10's error is 32%, which would miss. The 31 on bare oxides and graphite were 18% off, which passes (rev-vdW-DF2 was 29% off, and misses). The 20 prefactors of desorption were 1.5 decades off, mostly too high, which only just passes, but is no better than guessing one value for all. The 16 free-energy barriers to a first reaction on metals were 26% off, mostly too low, which misses (rev-vdW-DF2 was 26% off, mostly too low, and misses). The 14 free-energy barriers to a layer's decomposition on metals were 51% off, mostly too high, which misses, and is no better than guessing one value for all (rev-vdW-DF2 was 50% off, and misses). The worst was four times too high, in a perfect layer that left its fragments no free site, and 3 more layers gave no value. The 10 chances that a precursor reacts at a collision were 4.2 decades off, too high in 8, which misses, and is no better than guessing one value for all (rev-vdW-DF2 was 4.0 decades off, too high in 8, and misses). About half of those references are our estimates from the dose that saturates a face, whereas the calculation is for its best site. The 12 chances that H₂ or CH₄ reacts at a collision with a metal were 1.6 decades off, too high in 12, which passes (rev-vdW-DF2 was 1.0 decades off, too high in 10, and passes). The 43 full layers' densities were 27% off, which misses. On metals the outcome was right for 42 of 43 molecules that react on heating, and 18 of 27 that leave whole, which misses. Another 5 of its slowest cases hadn't ended. No rate was checked for a precursor of Mo, Ru or Hf, on a native oxide, or for any precursor on a layer. Such calculations failed our test of whether they predict a measured selectivity. A kinetic rule, which we fixed beforehand, turned their energies into a call of growth on one surface, on the other, or with no selectivity. It was right for 22 of 50 published cases (44%), where always saying “no selectivity” is right for 25. Of the 25 selective cases it got 6 and had 3 backwards, and it called 9 of the other 25 selective. Where all the functionals agreed it was right for 19 of 38. On 24 further cases it got 11, as does that same guess. This tests the slabs, the energies and that rule together, and says nothing of any one energy's accuracy. The simpler comparisons of rates that are given here weren't tested themselves, and neither they nor the methods' agreement should be read as a forecast of whether or where a film grows. Each surface is one small, ideal patch, which is taken to stay as it is. A rate is that of the most reactive site that was found, however scarce, so a face with few such sites can seem as reactive as one with many. Steps, grain boundaries, dirt, later reactions, the precursor's decomposition in the gas and the growth of nuclei are left out, so a ratio of first steps' rates isn't a film's selectivity."], "members": [{"member": "Ru(EtCp)₂ [bis(ethylcyclopentadienyl)ruthenium]", "note": "By r²SCAN+rVV10, on Ru(0001) the precursor binds by 3.2 eV and stays, and is assumed to be taken up at every collision, which is an upper limit, as any barrier on its way in is left out. On Ru(0001) its bound state already has a bond far longer than in the gas, and so is partly reacted. On crystalline HfO₂ the precursor is taken up by reacting (O–H* + Ru(EtCp)₂ → O–Ru(EtCp)* + EtCpH), at about 10^-9 s⁻¹. On crystalline HfO₂ part of that reaction's way has no calculated top, so the rate may be too high. Its calculated uptake is at least tenfold faster on Ru(0001) by all 3 methods. Its binding on Ru(0001) has these doubts. The bound molecule comes within 2.3 Å of its periodic image, so its energy includes that contact. The bound molecule has a bond far longer than in the gas (Ru–C, by 114%), so it's only loosely called whole. Its binding, and the barriers that count from it, are those of a molecule that has already opened or partly come apart. Its reaction on crystalline HfO₂ has these doubts. Its rate, and any one energy for its whole equation, let the by-product leave as the product takes its settled form, which has more bonds to the face. No barrier to that was searched for, so the rate is an upper limit.", "r²SCAN+rVV10": 13.6, "rev-vdW-DF2": 15.5, "optB88-vdW": 11.9}, {"member": "RuO₄ [ruthenium tetroxide]", "note": "By r²SCAN+rVV10, on Ru(0001) the precursor binds by 4.8 eV and stays, and is assumed to be taken up at every collision, which is an upper limit, as any barrier on its way in is left out. On crystalline HfO₂ the precursor is taken up by reacting (O–H* + RuO₄ → O–RuO₃(OH)*), at about 10^-4 s⁻¹, or at about 10^4 s⁻¹ if the whole molecule, which fills most sites but leaves within a second, is used up at once. On crystalline HfO₂ that reaction may have an easier way than the one that is given, so the rate may be too low. Its calculated uptake is left undecided between the two by r²SCAN+rVV10, but at least tenfold faster on Ru(0001) by rev-vdW-DF2 and optB88-vdW. Its binding on Ru(0001) has these doubts. The search for poses also met a reacted state (RuO₄ → RuO₂* + O* + O*) at about -6.7 eV in r²SCAN+rVV10, below the bound molecule and every product on the surface that is given. No path to it is given, so the molecule may be held more firmly than these values and rates suggest. One of its paths starts from a minimum at about -5.3 eV in r²SCAN+rVV10, which lies below the bound molecule but wasn't counted as whole. A molecule that settles there is held more firmly, and may face higher barriers, than is given. Its reaction on crystalline HfO₂ has these doubts. Bonds changed as its surface was relaxed, so that may differ from its description. A path with a saddle 0.14 eV lower was passed over, for its poorer product or its other stages."}]}, {"quantity": "the precursor's binding energy on the first clean surface less that on the second, in eV, which is negative where the first binds it more strongly", "methods_and_checks": ["Plane-wave PAW DFT, on periodic slabs. Learned potentials quenched any glass and proposed the poses and paths, and r²SCAN+rVV10 refined the lowest, so it gives the structures, bond lengths and charges. The other functionals' energies are single points on those structures, with hybrids only where the slab has a gap. A lower pose or path may exist, and only a few sorts of first reaction were searched. This method's transition states missed our check against measurements: r²SCAN+rVV10 put 18 of 19, mostly of small molecules on silicon and metals, lower against the gas than experiments do, and was off by 0.38 eV on average (76% of their mean size, or 3.7 decades in a rate at 250 °C), and rev-vdW-DF2 by 0.30 eV (59%). A second check judged r²SCAN+rVV10's mean errors by pass marks that we fixed beforehand. Its measurements are mostly of small molecules, and its desorptions mostly of weakly bound ones, near 200 K. The 55 free-energy barriers to desorption from metals were 22% off, mostly too high, which passes, but is no better than guessing one value for all (rev-vdW-DF2 was 30% off, mostly too low, and misses). Without Au and Ag r²SCAN+rVV10's error is 32%, which would miss. The 31 on bare oxides and graphite were 18% off, which passes (rev-vdW-DF2 was 29% off, and misses). The 20 prefactors of desorption were 1.5 decades off, mostly too high, which only just passes, but is no better than guessing one value for all. The 16 free-energy barriers to a first reaction on metals were 26% off, mostly too low, which misses (rev-vdW-DF2 was 26% off, mostly too low, and misses). The 14 free-energy barriers to a layer's decomposition on metals were 51% off, mostly too high, which misses, and is no better than guessing one value for all (rev-vdW-DF2 was 50% off, and misses). The worst was four times too high, in a perfect layer that left its fragments no free site, and 3 more layers gave no value. The 10 chances that a precursor reacts at a collision were 4.2 decades off, too high in 8, which misses, and is no better than guessing one value for all (rev-vdW-DF2 was 4.0 decades off, too high in 8, and misses). About half of those references are our estimates from the dose that saturates a face, whereas the calculation is for its best site. The 12 chances that H₂ or CH₄ reacts at a collision with a metal were 1.6 decades off, too high in 12, which passes (rev-vdW-DF2 was 1.0 decades off, too high in 10, and passes). The 43 full layers' densities were 27% off, which misses. On metals the outcome was right for 42 of 43 molecules that react on heating, and 18 of 27 that leave whole, which misses. Another 5 of its slowest cases hadn't ended. No rate was checked for a precursor of Mo, Ru or Hf, on a native oxide, or for any precursor on a layer. These are calculated steps on ideal slabs, and no forecast of whether or where a film grows, even where the methods agree. A rule that we built on such steps called 22 of 50 published cases of selective deposition rightly (44%), where always saying “no selectivity” gets 25."], "members": [{"member": "Ru(EtCp)₂ [bis(ethylcyclopentadienyl)ruthenium]", "note": "Its binding on Ru(0001) has these doubts. The bound molecule comes within 2.3 Å of its periodic image, so its energy includes that contact. The bound molecule has a bond far longer than in the gas (Ru–C, by 114%), so it's only loosely called whole. Its binding, and the barriers that count from it, are those of a molecule that has already opened or partly come apart.", "r²SCAN+rVV10": -2.01, "rev-vdW-DF2": -1.84, "optB88-vdW": -1.46}, {"member": "RuO₄ [ruthenium tetroxide]", "note": "Its binding on Ru(0001) has these doubts. The search for poses also met a reacted state (RuO₄ → RuO₂* + O* + O*) at about -6.7 eV in r²SCAN+rVV10, below the bound molecule and every product on the surface that is given. No path to it is given, so the molecule may be held more firmly than these values and rates suggest. One of its paths starts from a minimum at about -5.3 eV in r²SCAN+rVV10, which lies below the bound molecule but wasn't counted as whole. A molecule that settles there is held more firmly, and may face higher barriers, than is given.", "r²SCAN+rVV10": -3.24, "rev-vdW-DF2": -3.01, "optB88-vdW": -2.92}]}]}